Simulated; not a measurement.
{"material": "A free film of polar orthorhombic (Pca2₁) HfO2 with (111) faces, 3 layers of cations thick, with its lattice free, bare", "series": ["A free film of polar orthorhombic (Pca2₁) HfO2 with (111) faces, 3 layers of cations thick, bare. What changes is the strain.", "A free film of polar orthorhombic (Pca2₁) HfO2 with (111) faces, with its lattice free, bare. What changes is the thickness.", "A free film of HfO2 with faces that come from the fluorite cube's {111}, 3 layers of cations thick, with its lattice free, bare. What changes is the phase and its face.", "A free film of a compound in the phase polar orthorhombic (Pca2₁) with (111) faces, 3 layers of cations thick, with its lattice free, bare. What changes is the compound."], "method": "Plane-wave PAW DFT in VASP 6.6.1, with static nuclei and a 600 eV cutoff, on a neutral periodic film of Hf12O24 with 14 Å of vacuum and a dipole correction. It was cut from the crystal's r²SCAN+rVV10 structure (indexed on a cell of 5.225, 5.015 and 5.038 Å at 90.0°, 90.0° and 90.0°), with a face of 7.108 × 7.242 Å at 60.8°. Energies are on a 1×2 k-mesh that is shifted off Γ. Levels are on a 2×2 one with Γ, which can miss a band's edge, and so are HSE06's energies, as differences from r²SCAN+rVV10's. One-shot HSE06 is HSE06's energy and levels on r²SCAN+rVV10's orbitals, without self-consistency. There is no vibrational energy, substrate or electrode. It began as the film that was found at that lattice with the help of the learned potential PET-MAD, whose search is in its own record, and r²SCAN+rVV10 then relaxed its atoms and its face's cell, with steps from PET-MAD. Areas are those before that, and its bonds are compared with the crystal's with that strain undone. Every atom was free, with no symmetry. The other functionals' values are single points on that structure and on its crystal's. By our own marks, a film keeps its phase if at most a twentieth of its middle layers' bonds break, as few are new, and as vectors they lie within 0.35 Å of the crystal's on average. A bond that moves by over 1.2 Å counts as broken.", "known_errors": ["r²SCAN+rVV10's bare surface energies, as means over Wulff shapes, against 17 measured on oxides, nearly all by calorimetry on powders: 28% off on average (our mark is 25%), and 7 are too large in size; the changes between them are 79% off (mark 50%), and 37 of 49 go the right way. This missed our marks. The measurements disagree too: monoclinic ZrO2 has 3.45 J/m² by its heat of solution (Radha et al., 2009), and 1.93 by that of adsorbing water (Drazin and Castro, 2015).", "r²SCAN+rVV10's shifts of the outer atoms, against 18 from diffraction on TiO2, Al2O3, MgO and ZnO: 64% off on average (our mark is 40%), and 12 are too large in size; 16 of 18 have the right sign. This missed our marks.", "The crystals' ionisation energies in HSE06, one-shot or self-consistent, against 9 from photoemission on oxides and GaN: 7% off on average (our mark is 10%), and 3 are too large in size; the changes between them are 71% off (mark 50%), and 24 of 27 go the right way. This missed our marks.", "A search with twice the effort, from another seed, found a lower form, by over 0.02 J/m², in 0 of 40 bare films that keep their phase. The largest gain was 0.00 J/m², or 0% of their mean surface energy.", "The records give the forms so found, but a film with no such start may have missed as much.", "In PBEsol, Quantum ESPRESSO's energies for each area differ from VASP's by 1.1% on average, in 82 of our bare films.", "On average over the 348 of our bare HfO2 films that had both, one-shot HSE06 differs from self-consistent HSE06 by 0.3% in the energy for each area, +0.05 eV (+0.6%) in the ionisation energy and +0.13 eV (+2.5%) in the gap.", "Another code, our DFT code, with its own PAW files, puts the polar, antipolar and tetragonal crystals' r²SCAN+rVV10 energies over the monoclinic's within 2.1 meV per cation of VASP's, and within 3.5%."], "doubts": ["Some of these results are doubtful; see the notes after them."], "thickness_at_the_crystal's_density_nm": 0.88, "r²SCAN+rVV10_phase": "Of the 53 bonds that its middle has as cut, it has broken 0, and it has made 0 new. As vectors they lie 0.15 Å from the crystal's. The coordination there is 6.7. So it keeps its phase.", "energies": {"about": "The film's energy over that of its crystal, for the area of its two faces, so it's their mean.", "excess_energy_J_per_m2": {"r²SCAN+rVV10": 1.603, "r²SCAN": 1.37, "PBEsol": 1.278, "LDA": 1.469, "one-shot HSE06": 1.226, "HSE06": 1.221, "spread_as_percent_of_the_main_value": 24}, "the_compound's_usual_phase": "monoclinic (P2₁/c)", "the_film's_energy_over_that_phase's_crystal_meV_per_cation": {"r²SCAN+rVV10": 793.9, "r²SCAN": 701.7, "PBEsol": 657.2, "LDA": 734.8, "one-shot HSE06": 644.6, "HSE06": 642.9}, "its_own_crystal's_part_of_that_meV_per_cation": {"r²SCAN+rVV10": 44.8, "r²SCAN": 61.7, "PBEsol": 60.0, "LDA": 48.6, "one-shot HSE06": 71.9, "HSE06": 72.4}}, "r²SCAN+rVV10_stress": {"principal_strains_percent": [-2.03, -2.39], "energy_gained_by_freeing_the_lattice_meV_per_cation": 35.6}, "r²SCAN+rVV10_polarisation": {"the_crystal's_bound_charge_by_formal_charges": "0.91 e on each face of the cell (33 μC/cm²), positive on the bottom", "cations'_mean_shift_against_the_anions_along_x_y_and_the_normal_A": {"in_the_crystal": [0.204, -0.114, -0.168], "in_the_film's_middle": [0.189, -0.096, -0.064]}, "about_that_shift": "The film's is the crystal's, plus the mean change in each middle cation's offset from the centre of the 8 anions that are its nearest in the unstrained crystal. ", "that_shift_in_the_middle_along_the_crystal's_as_percent_of_it": 73}, "levels_eV": {"the_top's_vacuum_over_the_bottom's": {"r²SCAN+rVV10": 1.39, "r²SCAN": 1.39, "PBEsol": 1.27, "LDA": 1.27, "HSE06": 1.47}, "about_the_edges": "Against the vacuum beside each face. The film's own edges are its last filled and first empty levels, wherever in the film they lie. The crystal's edges are those of the bulk, placed by the mean potential at the middle layers' cations, so they leave out surface states and confinement.", "the_film's_own_edges": {"r²SCAN+rVV10": {"top": {"ionisation_energy": 7.5, "electron_affinity": 3.55}, "bottom": {"ionisation_energy": 6.11, "electron_affinity": 2.16}, "gap": 3.95}, "one-shot HSE06": {"top": {"ionisation_energy": 8.24, "electron_affinity": 3.07}, "bottom": {"ionisation_energy": 6.85, "electron_affinity": 1.68}, "gap": 5.17}, "HSE06": {"top": {"ionisation_energy": 8.21, "electron_affinity": 3.23}, "bottom": {"ionisation_energy": 6.73, "electron_affinity": 1.76}, "gap": 4.97}}, "the_crystal's_edges": {"r²SCAN+rVV10": {"top": {"ionisation_energy": 8.06, "electron_affinity": 3.09}, "bottom": {"ionisation_energy": 6.68, "electron_affinity": 1.7}, "gap": 4.98}, "one-shot HSE06": {"top": {"ionisation_energy": 8.82, "electron_affinity": 2.59}, "bottom": {"ionisation_energy": 7.43, "electron_affinity": 1.2}, "gap": 6.23}, "HSE06": {"top": {"ionisation_energy": 8.82, "electron_affinity": 2.68}, "bottom": {"ionisation_energy": 7.35, "electron_affinity": 1.21}, "gap": 6.14}}}, "r²SCAN+rVV10_structure": {"about": "Coordinations are Hoppe's effective ones, with their weighted bond lengths. An anion's charge is Bader's, with its hydrogens'. A face's anions are those down to 1.2 Å under its outer layer of cations.", "space_group_within_0.05_A": "P1", "its_cut_leaves_two_like_faces": false, "the_crystal": {"coordination": 6.8, "bond_A": 2.131, "bader_charge_e": 2.67, "anions": ["4 O on 3 cations at 2.10 Å, -1.32 e", "4 O on 4 cations at 2.17 Å, -1.34 e"]}, "layers_of_cations_from_the_top": {"coordination": [5.7, 6.7, 5.8], "bond_A": [2.093, 2.108, 2.101], "bader_charge_e": [2.63, 2.66, 2.63]}, "spacings_between_them_A": [3.016, 3.014], "their_changes_from_the_crystal's_percent": [2.6, 2.6], "each_face's_anions_and_any_foreign_ones_inside": {"top": ["2 O on 2 cations at 1.98 Å, -1.25 e", "4 O on 3 cations at 2.11 Å, -1.33 e", "2 O on 4 cations at 2.17 Å, -1.34 e"], "bottom": ["1 O on 2 cations at 2.01 Å, -1.29 e", "5 O on 3 cations at 2.14 Å, -1.34 e", "2 O on 4 cations at 2.16 Å, -1.33 e"]}, "cell_A": [[6.963, 0.004, 0.0], [3.469, 6.171, 0.0], [0.0, 0.0, 22.2]], "fractional_positions": {"O": "0.5795 0.6480 0.6842; 0.0682 0.3114 0.6747; 0.6271 0.2292 0.6674; 0.1100 0.7036 0.6669; 0.4579 0.0192 0.6312; 0.9852 0.0480 0.6030; 0.4364 0.5485 0.5883; 0.8490 0.6284 0.5873; 0.2529 0.3196 0.5491; 0.7197 0.0065 0.5375; 0.3096 0.9069 0.5316; 0.7839 0.3666 0.5271; 0.1208 0.7057 0.4963; 0.6490 0.7278 0.4665; 0.1062 0.2277 0.4541; 0.5049 0.3121 0.4494; 0.9068 0.0148 0.4141; 0.3865 0.6830 0.4001; 0.9713 0.5823 0.3983; 0.4475 0.0447 0.3933; 0.7719 0.3994 0.3423; 0.2971 0.4014 0.3267; 0.7671 0.9046 0.3207; 0.1612 0.9908 0.3158", "Hf": "0.2997 0.3615 0.6390; 0.7832 0.3983 0.6347; 0.3129 0.8306 0.6346; 0.7931 0.9125 0.6298; 0.9799 0.0434 0.5055; 0.9689 0.5285 0.5022; 0.4606 0.5807 0.4963; 0.4496 0.0725 0.4909; 0.6520 0.7224 0.3718; 0.6175 0.2148 0.3632; 0.1237 0.2526 0.3614; 0.1044 0.7675 0.3553"}}, "notes_on_the_results": {"doubts": ["By formal charges, the crystal's polarisation and any moved ions leave over 11 μC/cm² on each face. So its energy and stress include those of the field and the changed polarisation throughout it, and aren't its faces' own."]}, "run_times": ["a crystal's r²SCAN+rVV10 relaxation in VASP, with steps from PET-MAD, 6 runs (12 atoms): 264 to 519 s each on 8 vCPUs (AMD EPYC).", "a search of the faces with the learned potential PET-MAD, 2 runs (36 atoms): 164 to 403 s each on 16 vCPUs (AMD EPYC, Intel Xeon).", "a film's r²SCAN+rVV10 relaxation in VASP, with steps from PET-MAD, 4 runs (36 atoms): 386 to 984 s each on 16 vCPUs (AMD EPYC, Intel Xeon).", "relaxations with the learned potential PET-MAD (36 atoms): 28 s on 8 vCPUs (Intel Xeon).", "a film's single points in VASP, in r²SCAN+rVV10, r²SCAN, PBEsol and the LDA, with Bader's charges by critic2 (36 atoms): 379 s on 16 vCPUs (AMD EPYC).", "a film's one-shot HSE06 single point in VASP, after one in r²SCAN+rVV10 (36 atoms): 342 s on 16 vCPUs (AMD EPYC).", "a film's HSE06 single point in VASP, after one in r²SCAN+rVV10 (36 atoms): 1,587 s on 32 vCPUs (Intel Xeon).", "a crystal's single points in VASP, in r²SCAN+rVV10, r²SCAN, PBEsol and the LDA, with Bader's charges by critic2, 2 runs (12 atoms): 207 to 257 s each on 8 vCPUs (AMD EPYC).", "a crystal's one-shot HSE06 single point in VASP, after one in r²SCAN+rVV10, 3 runs (12 atoms): 124 to 188 s each on 8 vCPUs (AMD EPYC).", "a crystal's HSE06 single point in VASP, after one in r²SCAN+rVV10, 3 runs (12 atoms): 583 to 1,121 s each on 32 vCPUs (AMD EPYC).", "a crystal's r²SCAN+rVV10 relaxation in VASP, with steps from PET-MAD, 3 runs (12 to 24 atoms): 415 to 482 s each on 16 vCPUs (AMD EPYC).", "a crystal's single points in VASP, in r²SCAN+rVV10, r²SCAN, PBEsol and the LDA, with Bader's charges by critic2 (12 atoms): 176 s on 16 vCPUs (AMD EPYC)."]}